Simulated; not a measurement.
{"formula": "Na4PbCe3S8", "space_group": "R-3m", "property": "Bader charges", "method": {"name": "r²SCAN, with Bader's analysis of the density", "program": "our DFT code", "known_error": "In our tests on over 100 crystals, our DFT code's and VASP's mean charges of an element differed by 0.01 e in the median, and by about 0.3 e at most, in perchlorates, where our DFT code's match a calculation with all the electrons."}, "notes": ["Sites are numbered by element in the order of the structure's list, and are given only where an element's atoms differ by 0.05 e or more.", "A Bader charge is not an oxidation state: in a salt it's usually smaller, and in an alloy it also counts how the atoms share the space.", "Our own script averages the atoms' charges, and gives any maximum of the density on a bond between two like atoms of a non-metal or metalloid to those atoms.", "Electrons between the atoms, as in an electride, count as an atom's unless the density has a maximum there.", "The values leave out spin–orbit coupling.", "The remaining notes are on the crystal's structure and ground state.", "r²SCAN leaves the 4f electron of trivalent Ce at the Fermi level, which can make an insulator a metal. A partly filled 4f shell has several states in r²SCAN, and a calculation can end in one that is up to 0.1 eV per atom above the lowest.", "r²SCAN can give a metal moments that are too large, or that the real one lacks, and can choose the wrong order."], "caution": "The crystal's structure or ground state is in some doubt; see the notes after the results.", "structure": {"cell": {"a": 8.302, "c": 19.775}, "sites": [["Na", "3a", 0, 0, 0], ["Na", "9e", 0.5, 0, 0], ["Pb", "3b", 0, 0, 0.5], ["Ce", "9d", 0.5, 0, 0.5], ["S", "6c", 0, 0, 0.2447], ["S", "18h", 0.1596, 0.8404, 0.0887]], "relaxed_in": "r²SCAN", "starting_structure": "a calculated one from the Alexandria database"}, "values": {"mean_charges_e": {"Na": 0.87, "Pb": 1.05, "Ce": 1.94, "S": -1.29}, "charges_of_unlike_sites_e": {"S1": -1.33, "S2": -1.28}, "mean_basin_volumes_Å3": {"Na": 9.7, "Pb": 23.9, "Ce": 19.7, "S": 33.9}}, "ground_state": {"method": "r²SCAN", "program": "our DFT code", "energy_above_hull_meV_per_atom": 2, "magnetic_order": "ferrimagnetic", "kind_of_order_is_decided_in_this_method": false}, "notes_on_the_results": {"notes": ["The remaining notes are on the crystal's structure and ground state.", "The magnetic order is undecided, since the lowest states are too close to rank with confidence.", "The magnetic order is in doubt, since the runs that ranked the orders may have filled the orbitals differently.", "The ground state's Fermi level lies less than 0.1 eV above a gap of about 0.5 eV, with 2 electrons between them for every 16 atoms, and less than 0.1 eV below a gap of about 0.7 eV, with 1 hole between them for every 16 atoms."]}, "run_times": {"this_property": ["Our DFT code, r²SCAN single point with Bader charges (16 atoms, 8×8×8 k-mesh, spin-polarised): 9.3 min on 16 vCPUs (Intel Xeon)."]}}